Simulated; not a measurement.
{"formula": "Ba8CaAu4", "space_group": "C2/m", "property": "Bader charges", "method": {"name": "r²SCAN, with Bader's analysis of the density", "program": "our DFT code", "known_error": "In our tests on over 100 crystals, our DFT code's and VASP's mean charges of an element differed by 0.01 e in the median, and by about 0.3 e at most, in perchlorates, where our DFT code's match a calculation with all the electrons."}, "notes": ["Sites are numbered by element in the order of the structure's list, and are given only where an element's atoms differ by 0.05 e or more.", "A Bader charge is not an oxidation state: in a salt it's usually smaller, and in an alloy it also counts how the atoms share the space.", "Our own script averages the atoms' charges, and gives any maximum of the density on a bond between two like atoms of a non-metal or metalloid to those atoms.", "Electrons between the atoms, as in an electride, count as an atom's unless the density has a maximum there.", "The values leave out spin–orbit coupling."], "caution": "The crystal's structure or ground state is in some doubt; see the notes after the results.", "values": {"mean_charges_e": {"Ba": 0.97, "Ca": -1.0, "Au": -1.68}, "charges_of_unlike_sites_e": {"Ba1": 0.97, "Ba2": 1.0, "Ba3": 0.99, "Ba4": 0.91}, "mean_basin_volumes_Å3": {"Ba": 42.5, "Ca": 96.0, "Au": 50.6}}, "structure": {"cell": {"a": 22.746, "b": 4.728, "c": 15.595, "beta": 130.4}, "sites": [["Ba", "4i", 0.0412, 0, 0.7456], ["Ba", "4i", 0.2987, 0, 0.9304], ["Ba", "4i", 0.3361, 0, 0.6648], ["Ba", "4i", 0.3692, 0, 0.4098], ["Ca", "2a", 0, 0, 0], ["Au", "4i", 0.1462, 0, 0.4623], ["Au", "4i", 0.3317, 0, 0.1685]], "relaxed_in": "r²SCAN", "starting_structure": "a calculated one from the Alexandria database"}, "ground_state": {"method": "r²SCAN", "program": "our DFT code", "energy_above_hull_meV_per_atom": 41, "magnetic_order": "ferromagnetic", "kind_of_order_is_decided_in_this_method": false}, "notes_on_the_results": {"notes": ["The remaining notes are on the crystal's structure and ground state.", "The magnetic order is undecided, since no order with opposed spins was tried. DFT often gives a metal weak moments that the real one lacks, so this one's may not be real."]}, "run_times": {"this_property": ["Our DFT code, r²SCAN single point with Bader charges, 2 runs (13 atoms, 180 k-points, spin-polarised): 6.5 to 43 min each on 16 vCPUs (AMD EPYC)."]}}